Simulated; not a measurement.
{"formula": "Ba4ScPu3O12", "space_group": "C2/m", "property": "magnetic ground state among collinear orders", "method": {"name": "r²SCAN+U (U = 1 eV on Pu)", "program": "dft", "known_error": "Our tests don't give its error for the magnetic order of a compound of Np or Pu, and it can choose the wrong order, or give one to a crystal that really has none."}, "notes": ["The moments are spins alone, and a site's is that within a sphere whose radius is about 0.4 of its atom's shortest bond.", "A label such as Pu1 counts that element's sites, in the structure's order.", "The values with spin–orbit coupling rest on a further run, with no atom moved and the spins started along c. All the others leave it out. A small change in an actinide's spin doesn't show that the coupling matters little.", "The moments on plutonium are the spins alone, without the orbital moment, which opposes the spin and is usually as large or larger. The real moments on plutonium, and their order, may be quite different, or they may vanish.", "With spin–orbit coupling a gap in r²SCAN+U is usually too narrow, so it needn't be nearer the real one than the gap without.", "With a U, an order of the f orbitals can distort a crystal far more than it really does."], "caution": "Some of these results are doubtful; see the notes after them.", "structure": {"cell": {"a": 8.607, "b": 12.281, "c": 7.475, "beta": 125.04}, "sites": [["Ba", "2a", 0, 0, 0], ["Ba", "2b", 0, 0.5, 0], ["Ba", "4f", 0.25, 0.25, 0.5], ["Sc", "2c", 0, 0, 0.5], ["Pu", "2d", 0, 0.5, 0.5], ["Pu", "4e", 0.25, 0.25, 0], ["O", "4g", 0, 0.2796, 0], ["O", "4i", 0.2772, 0, 0.5473], ["O", "8j", 0.0978, 0.1236, 0.7448], ["O", "8j", 0.1505, 0.3773, 0.7428]], "relaxed_in": "r²SCAN+U (U = 1 eV on Pu)", "starting_structure": "a calculated one from the Alexandria database"}, "values": {"magnetic_order": "antiferromagnetic", "kind_of_order_is_decided_in_this_method": true, "net_moment_μB_per_formula_unit": 0.0, "site_moments_μB": {"Pu1": [2.82, -2.82], "Pu2": [3.49, -3.49], "O4": [0.05, -0.05], "O2": [0.04, -0.04], "O3": [0.03, -0.03]}, "with_spin_orbit": {"sizes_of_spin_moments_μB": {"Pu": {"from": 2.63, "to": 3.31}}}, "without_it_on_the_same_k_points": {"sizes_of_spin_moments_μB": {"Pu": {"from": 2.82, "to": 3.49}}}, "list_of_orders": [{"order": "the ground state's order (spins opposed in all of the Pu2–Pu2 pairs at 4.30 Å, none of the Pu1–Pu2 pairs at 4.33 Å and none of the Pu2–Pu2 pairs at 6.12 Å)", "energy_meV_per_magnetic_atom": -5.7}, {"order": "spins opposed in all of the Pu2–Pu2 pairs at 4.30 Å, half of the Pu1–Pu2 pairs at 4.33 Å and none of the Pu2–Pu2 pairs at 6.12 Å", "energy_meV_per_magnetic_atom": -0.3}, {"order": "spins opposed in all of the Pu2–Pu2 pairs at 4.30 Å, half of the Pu1–Pu2 pairs at 4.33 Å and all of the Pu2–Pu2 pairs at 6.12 Å", "energy_meV_per_magnetic_atom": 0.0}, {"order": "parallel spins", "energy_meV_per_magnetic_atom": 0}, {"order": "spins opposed in all of the Pu2–Pu2 pairs at 4.30 Å, all of the Pu1–Pu2 pairs at 4.33 Å and none of the Pu2–Pu2 pairs at 6.12 Å", "energy_meV_per_magnetic_atom": 7.0}]}, "ground_state": {"method": "r²SCAN+U", "program": "dft", "energy_above_hull_meV_per_atom": 31}, "notes_on_the_results": {"notes": ["By their coarse meshes of k-points, the list's energies can be several meV off.", "The crystal's relaxation began in space group Im-3m with 20 atoms in the primitive cell, and didn't keep that symmetry.", "Spins are opposed in all of the Pu2–Pu2 pairs at 4.30 Å and in none of the Pu1–Pu2 pairs at 4.33 Å. The pairs that O bridges at over 140° are Pu–O–Pu at 4.30 Å (161°), all opposed; and Pu–O–Pu at 4.33 Å (167°), all parallel.", "This is the lowest state found from ten collinear starts. The list's distances and energies, per Pu, are from rougher runs with fewer k-points, on the structure relaxed from parallel spins. With the full k-points, and relaxed only where that promised a gain, this state lies 4.8 meV per Pu below parallel spins. Relaxing this order promised next to no gain, so its structure is the one to which the parallel start relaxed. The list leaves out further states, from +3.3 up.", "The electrons with a U may settle in several states, and this is the lowest that a search found in this cell. The orbitals with a U have less symmetry than the starting structure, and the atoms were free to follow. A run that starts from free atoms' orbitals, with high parallel spins, ends instead in a metal. That lies 15 meV per atom above the lowest state that a search of the orbitals finds, with both on a starting guess that a learned potential had relaxed and DFT hadn't.", "The ground state's band edges weren't searched for again with spin–orbit coupling, so its gap with that may be too wide."]}}